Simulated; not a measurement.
{"formula": "CeMgPt", "space_group": "P-62m", "property": "surface energy and work function", "of": {"face": "(1 0 -1 0)", "termination": "Ce, with Pt at 0.54 Å beneath it as cut"}, "method": {"name": "r²SCAN on a slab", "program": "dft"}, "notes": ["The cut breaks 12.9 Ce–Ce (3.95 to 3.96 Å), 12.9 Ce–Mg (3.34 Å), 12.9 Ce–Pt (3.07 Å) and 6.4 Mg–Pt (2.97 Å) bonds per nm², for the two new faces together.", "The slab is bare and stoichiometric. A learned potential (PET-OMat) chose its cut and starting positions, from which r²SCAN relaxed it.", "The values leave out spin–orbit coupling.", "The remaining notes are on the crystal's structure and ground state.", "r²SCAN leaves the 4f electron of trivalent Ce at the Fermi level, which can make an insulator a metal. A partly filled 4f shell has several states in r²SCAN, and a calculation can end in one that is up to 0.1 eV per atom above the lowest.", "r²SCAN can give a metal moments that are too large, or that the real one lacks, and can choose the wrong order."], "caution": "Some of these results are doubtful; see the notes after them.", "values": {"surface_energy_J_per_m2": null, "work_function_eV": null}, "structure": {"cell": {"a": 7.594, "c": 4.099}, "sites": [["Ce", "3f", 0.4158, 0, 0], ["Mg", "3g", 0.7637, 0, 0.5], ["Pt", "1a", 0, 0, 0], ["Pt", "2d", "1/3", "2/3", 0.5]], "relaxed_in": "r²SCAN", "starting_structure": "a measured one from the Crystallography Open Database", "slab": {"atoms": 18, "thickness_A": 13.2, "surface_cell": {"a": 4.1, "b": 7.59, "gamma": 90.0}}}, "ground_state": {"method": "r²SCAN", "program": "dft", "energy_above_hull_meV_per_atom": 0, "magnetic_order": "ferromagnetic", "kind_of_order_is_decided_in_this_method": false}, "notes_on_the_results": {"notes": ["Those differ slightly, which adds to the error of any difference between the runs, and can by itself fail a check.", "The slab, or the cell that it's set against, may not have kept the crystal's state of spins and orbitals. So its figures are unreliable, and none is given as a value.", "The remaining notes are on the crystal's structure and ground state.", "The magnetic order is undecided, since the lowest states are too close to rank with confidence."], "on_the_method": {"known_error": "None applies, since it gives no value."}}, "run_times": {"this_property": ["The learned potential PET-OMat, first guess at the structure, which DFT may not use (18 atoms): 11 s on 4 vCPUs (AMD EPYC).", "The learned potential PET-OMat, screening and relaxations of candidate slabs, 3 runs (at most 96 atoms): from 26 s (1 face) to 4.9 min (9 faces) on 16 vCPUs, summing to 7.4 min.", "r²SCAN relaxation in a fixed cell, 2 runs (54 atoms, 15 k-points, spin-polarised, cell with vacuum): 29 min (12 steps) and 36 min (13 steps) on 16 vCPUs (AMD EPYC).", "r²SCAN single point, 3 runs (spin-polarised): from 14 min (18 atoms, 532 k-points) to 77 min (54 atoms, 40 k-points, cell with vacuum) on 16 vCPUs (AMD EPYC), summing to 1.9 h.", "r²SCAN single point (54 atoms, 28 k-points, spin-polarised, cell with vacuum): 12 min on 32 vCPUs (AMD EPYC).", "r²SCAN relaxation in a fixed cell, with its SCF unconverged, 2 runs (spin-polarised, cell with vacuum): 8.5 min (18 atoms, 45 k-points) and 78 min (54 atoms, 15 k-points) on 16 vCPUs (AMD EPYC).", "r²SCAN relaxation in a fixed cell, 2 runs (spin-polarised, cell with vacuum): 39 min (18 atoms, 45 k-points, 7 steps) and 8.0 h (54 atoms, 15 k-points, 6 steps) on 32 vCPUs (AMD EPYC).", "r²SCAN single point, with its SCF unconverged, 3 runs (18 atoms, spin-polarised): from 22 min (112 k-points, cell with vacuum) to 52 min (640 k-points) on 16 vCPUs, summing to 1.9 h.", "r²SCAN single point, 3 runs (18 atoms, spin-polarised): from 47 min (560 k-points) to 93 min (640 k-points) on 32 vCPUs, summing to 3.2 h.", "Together these used 490 vCPU-hours.", "These runs were for 4 cuts of its faces together."]}}